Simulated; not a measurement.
{"material": "amorphous SiO₂/largely crystalline HfO₂ with an oxide layer of 75% Ga and 25% Tl", "family": "dipole layers between amorphous silica and largely crystalline hafnia", "design": {"dopant": "Tl", "codopant": "Ga", "share": 75}, "added_cations_1e14_per_cm2": {"Ga": 5.44, "Tl": 1.81}, "method": "Learned potentials made this structure. NEP89 quenched the two films, and PET-MAD relaxed them, and then, with every mass set to 25 u, melted the middle of the stack at 5000 K, held it at 3200 K for 4.5 ps, cooled it to 1400 K in 9 ps and then to 100 K, and relaxed it. r²SCAN at 500 eV (PAW, Γ point, dipole correction) then relaxed it for up to 12 steps, towards 0.12 eV/Å. Atoms tagged 0 stayed where the potentials put them, and those tagged 2 moved as one body. The undoped stacks' and crystalline oxides' values were calculated beforehand in the DFT code, with the same PAW files. A threshold shift is the vacuum step of a blank, which is the same stack with a layer of HfO₂, less this stack's.", "check_against_measurements": "This method missed its check: for six elements, differences between mean shifts were 0.32 V off, where 0.25 was allowed and predicting no change gives 0.44. That supports a large change's direction, and not its size. The other quantities are unchecked. No measured shift was compared for Ga. No measured shift was compared for Tl.", "limits": "There is no silicon channel, gate metal or fixed charge, and the layer was put at the interface by hand. The potentials have no explicit long-range electrostatics. PET-MAD's energies favour large dipoles more than r²SCAN's do, so it probably exaggerates differences between layers. The slab's free faces can set its gap. The melt's height is fixed by an assumed volume for each oxide, which the added thickness mostly repeats.", "note": "This is one small glass. Its step scatters from glass to glass by 0.6 to 1.2 V, depending on the layer, so only the mean of many is a prediction. A state's shares are as the DFT code divides it among the atoms, and another division would give other shares.", "zero_of_the_shifts": "The blank only adds HfO₂ to HfO₂, which should shift nothing, yet its vacuum step lies 0.26 ± 0.05 V from that of the stack with no layer, for an unknown cause. So the zero of these shifts is unsure by about that much, and those from the blank were mostly more negative than the measured ones.", "threshold_shift_of_all_cells_V": {"mean": -0.435, "standard_error": 0.077, "cells": 125, "mean_from_the_stack_with_no_layer": -0.174}, "r2SCAN": {"vacuum_step_hafnia_less_silica_eV": -1.67, "slab_gap_eV": 4.102, "highest_filled_state_shares": {"O": 0.7, "Si": 0.01, "Hf": 0.02, "Ga": 0.03, "Tl": 0.25}, "lowest_empty_state_shares": {"O": 0.53, "Si": 0.01, "Hf": 0.16, "Ga": 0.26, "Tl": 0.04}, "threshold_shift_V": -0.026, "largest_force_left_eV_per_angstrom": 0.072, "dopants": {"Ga": {"effective_coordination_number": 3.79, "oxygen_bond_angstrom": 1.856, "share_of_its_oxygens_on_Si": 0.29, "share_of_its_oxygens_on_Hf": 0.53}, "Tl": {"effective_coordination_number": 7.04, "oxygen_bond_angstrom": 2.878, "share_of_its_oxygens_on_Si": 0.59, "share_of_its_oxygens_on_Hf": 0.29}}, "Si_O_Si_bridges": 45, "oxygens_on_one_Si": 6, "O_O_bonds": 0}, "structure_from_the_learned_potentials": {"cell_angstrom": [10.5, 10.5, 29.0], "elements": "O O O O O Si Si O O O O O O O Si O O Si O O O Si Si Si Si O O Si O O O Si O Si O O O O O O O Si O O O Si O Si O O Si Si O O Si O Si O O Si Si O O O Si O Si O O Si O Si O O O O Hf Hf O Hf Hf O O O O O O O O Hf O O Hf Hf O Hf O Hf Hf O O O Hf O Hf Hf O Hf O Hf O O O O Hf O Hf Hf O Hf O Hf O Hf O O O O O O O O O O O O O O O Hf Hf Hf O O Ga Ga O O Tl O O Ga O Ga O Ga Ga O Tl O O O", "tags": "000100001100000111100001011101001111100100100110101111101101001110011110211212212211111222212122211111211222112122121222111211122212112221212112111111111111111111", "positions_angstrom": [[8.595, 2.858, 5.448], [7.49, 2.323, 7.758], [4.572, 2.184, 8.042], [4.027, 6.775, 12.651], [8.938, 7.068, 8.699], [7.246, 3.088, 6.349], [4.482, 1.883, 6.453], [7.182, 4.684, 6.631], [7.965, 2.94, 11.794], [4.035, 0.355, 9.961], [0.291, 10.341, 8.112], [3.583, 8.041, 5.996], [9.866, 8.601, 6.406], [5.073, 6.066, 6.56], [10.054, 2.414, 6.05], [9.922, 4.778, 11.808], [1.92, 4.659, 11.998], [4.534, 1.852, 9.675], [3.456, 2.704, 10.58], [5.875, 2.416, 5.769], [7.478, 7.368, 6.597], [3.532, 6.531, 6.6], [8.811, 2.454, 8.68], [4.217, 8.307, 12.222], [6.568, 6.095, 7.134], [8.844, 3.806, 9.533], [1.797, 9.428, 10.488], [4.79, 5.549, 13.39], [2.935, 6.519, 8.12], [3.539, 5.137, 10.086], [10.207, 0.818, 5.712], [3.209, 9.513, 6.583], [4.444, 4.224, 12.501], [0.596, 8.86, 11.416], [0.654, 9.606, 12.872], [5.208, 8.238, 17.971], [9.025, 1.158, 9.61], [2.65, 5.409, 5.786], [6.499, 6.269, 8.755], [6.013, 1.977, 10.357], [4.184, 0.282, 6.208], [2.167, 3.931, 6.327], [0.944, 5.613, 9.768], [8.343, 9.506, 8.225], [10.048, 2.59, 7.66], [7.65, 6.825, 9.751], [5.976, 1.817, 13.057], [9.527, 10.202, 9.122], [7.806, 5.689, 10.918], [0.786, 3.398, 5.624], [3.35, 4.135, 11.342], [1.895, 9.825, 13.944], [9.833, 9.323, 10.481], [4.049, 8.364, 10.611], [0.742, 5.628, 11.376], [2.064, 4.099, 7.961], [3.237, 9.483, 9.772], [3.15, 9.109, 13.15], [1.741, 9.798, 5.988], [8.574, 4.25, 11.05], [8.673, 8.107, 7.43], [3.147, 9.31, 8.186], [0.643, 7.227, 11.739], [5.685, 8.893, 12.572], [7.191, 9.013, 11.941], [3.262, 2.797, 5.922], [2.335, 5.307, 9.032], [7.22, 8.18, 10.526], [7.468, 0.119, 11.716], [6.852, 1.674, 11.745], [8.17, 8.204, 12.985], [0.245, 10.005, 6.522], [4.015, 2.793, 23.486], [6.656, 6.178, 16.218], [0.027, 7.961, 17.902], [1.573, 2.792, 23.546], [9.217, 0.965, 19.44], [2.722, 4.542, 23.121], [9.222, 8.041, 21.532], [1.365, 9.56, 17.482], [0.134, 6.291, 22.022], [9.263, 9.797, 23.482], [2.67, 4.906, 17.653], [2.652, 2.819, 19.216], [1.607, 9.274, 15.459], [8.198, 1.252, 14.937], [2.585, 9.826, 19.285], [9.262, 2.796, 23.484], [6.821, 2.794, 23.539], [2.721, 1.042, 23.12], [6.502, 1.044, 21.721], [5.15, 6.323, 19.792], [7.968, 4.543, 23.113], [3.823, 4.612, 19.413], [1.573, 9.79, 23.545], [0.136, 2.793, 22.016], [9.225, 1.05, 21.528], [1.585, 3.1, 17.439], [3.676, 1.052, 19.361], [8.802, 5.271, 14.563], [7.84, 9.905, 19.797], [10.151, 0.246, 17.619], [2.722, 8.04, 23.122], [7.686, 8.288, 17.902], [1.262, 6.335, 18.34], [5.384, 6.294, 22.012], [6.498, 4.544, 21.722], [7.969, 8.043, 23.114], [7.759, 1.114, 17.762], [6.51, 2.787, 18.298], [3.974, 1.044, 21.534], [10.366, 9.774, 19.937], [6.822, 6.294, 23.538], [4.015, 9.796, 23.492], [9.128, 8.102, 19.39], [3.973, 8.048, 21.535], [3.742, 8.089, 19.407], [7.971, 1.044, 23.112], [1.25, 1.043, 21.73], [0.137, 9.791, 22.015], [10.411, 6.307, 19.907], [9.189, 4.424, 19.33], [5.125, 2.908, 19.888], [5.384, 2.793, 22.013], [6.354, 5.78, 13.355], [0.086, 2.509, 16.244], [8.005, 6.193, 19.345], [1.248, 4.544, 21.735], [1.575, 6.291, 23.552], [4.018, 6.294, 23.488], [7.869, 2.792, 19.726], [6.823, 9.794, 23.54], [8.031, 4.084, 17.569], [2.558, 7.842, 17.713], [9.22, 4.55, 21.529], [3.971, 4.548, 21.532], [9.263, 6.293, 23.493], [10.396, 2.673, 19.76], [1.25, 8.038, 21.733], [6.476, 9.906, 18.388], [5.384, 9.795, 22.016], [6.481, 6.588, 18.116], [0.196, 4.625, 17.943], [6.5, 8.045, 21.723], [4.55, 4.245, 16.134], [3.386, 1.215, 15.637], [5.059, 0.535, 15.476], [5.086, 9.814, 19.914], [4.813, 8.279, 15.397], [2.451, 0.919, 17.313], [2.624, 6.319, 19.814], [7.938, 6.537, 13.628], [2.278, 0.881, 14.188], [6.402, 1.596, 14.802], [5.236, 1.112, 18.099], [9.21, 1.303, 16.403], [7.637, 4.672, 15.834], [6.224, 3.273, 15.795], [0.054, 2.503, 13.643], [5.264, 4.543, 17.882], [3.169, 3.02, 16.028], [4.182, 5.459, 14.877]]}, "structure_after_r2SCAN": {"cell_angstrom": [10.5, 10.5, 29.0], "elements": "O O O O O Si Si O O O O O O O Si O O Si O O O Si Si Si Si O O Si O O O Si O Si O O O O O O O Si O O O Si O Si O O Si Si O O Si O Si O O Si Si O O O Si O Si O O Si O Si O O O O Hf Hf O Hf Hf O O O O O O O O Hf O O Hf Hf O Hf O Hf Hf O O O Hf O Hf Hf O Hf O Hf O O O O Hf O Hf Hf O Hf O Hf O Hf O O O O O O O O O O O O O O O Hf Hf Hf O O Ga Ga O O Tl O O Ga O Ga O Ga Ga O Tl O O O", "tags": "000100001100000111100001011101001111100100100110101111101101001110011110211212212211111222212122211111211222112122121222111211122212112221212112111111111111111111", "positions_angstrom": [[8.595, 2.858, 5.448], [7.49, 2.323, 7.758], [4.572, 2.184, 8.042], [4.142, 6.759, 12.559], [8.938, 7.068, 8.699], [7.246, 3.088, 6.349], [4.482, 1.883, 6.453], [7.182, 4.684, 6.631], [7.987, 2.932, 11.769], [4.026, 0.358, 9.974], [0.291, 10.341, 8.112], [3.583, 8.041, 5.996], [9.866, 8.601, 6.406], [5.073, 6.066, 6.56], [10.054, 2.414, 6.05], [9.979, 4.717, 11.756], [1.963, 4.68, 12.003], [4.535, 1.846, 9.668], [3.457, 2.701, 10.572], [5.875, 2.416, 5.769], [7.478, 7.368, 6.597], [3.532, 6.531, 6.6], [8.811, 2.454, 8.68], [4.28, 8.294, 12.132], [6.568, 6.095, 7.134], [8.85, 3.803, 9.521], [1.826, 9.373, 10.479], [4.948, 5.547, 13.265], [2.935, 6.519, 8.12], [3.553, 5.13, 10.068], [10.207, 0.818, 5.712], [3.209, 9.513, 6.583], [4.51, 4.212, 12.445], [0.614, 8.856, 11.411], [0.694, 9.644, 12.852], [5.613, 8.258, 17.694], [9.027, 1.157, 9.609], [2.65, 5.409, 5.786], [6.499, 6.269, 8.755], [6.024, 1.973, 10.324], [4.184, 0.282, 6.208], [2.167, 3.931, 6.327], [0.963, 5.642, 9.778], [8.343, 9.506, 8.225], [10.048, 2.59, 7.66], [7.66, 6.822, 9.752], [5.988, 1.831, 13.005], [9.527, 10.202, 9.122], [7.85, 5.678, 10.873], [0.786, 3.398, 5.624], [3.377, 4.136, 11.325], [1.994, 9.853, 13.849], [9.854, 9.334, 10.483], [4.115, 8.344, 10.528], [0.76, 5.634, 11.384], [2.064, 4.099, 7.961], [3.259, 9.475, 9.759], [3.164, 9.06, 13.022], [1.741, 9.798, 5.988], [8.592, 4.254, 11.038], [8.673, 8.107, 7.43], [3.147, 9.31, 8.186], [0.639, 7.229, 11.761], [5.698, 8.937, 12.535], [7.229, 9.022, 11.966], [3.262, 2.797, 5.922], [2.335, 5.307, 9.032], [7.272, 8.171, 10.561], [7.498, 0.126, 11.696], [6.878, 1.673, 11.697], [8.146, 8.278, 13.097], [0.245, 10.005, 6.522], [4.465, 2.874, 23.205], [7.105, 6.366, 15.806], [0.362, 7.972, 17.644], [2.023, 2.873, 23.265], [9.579, 1.061, 19.142], [3.172, 4.623, 22.84], [9.672, 8.122, 21.251], [1.639, 9.633, 17.444], [0.584, 6.372, 21.741], [9.713, 9.878, 23.201], [2.987, 4.916, 17.421], [3.069, 2.897, 19.026], [1.81, 9.351, 15.391], [8.391, 1.275, 14.708], [3.008, 9.854, 19.127], [9.712, 2.877, 23.204], [7.271, 2.875, 23.258], [3.171, 1.122, 22.839], [6.952, 1.125, 21.44], [5.59, 6.391, 19.516], [8.418, 4.624, 22.832], [4.201, 4.685, 19.166], [2.023, 9.871, 23.264], [0.586, 2.874, 21.735], [9.675, 1.131, 21.247], [1.794, 3.126, 17.334], [4.036, 1.105, 19.12], [8.992, 5.244, 14.328], [8.255, 9.973, 19.496], [10.385, 0.238, 17.344], [3.172, 8.121, 22.841], [8.068, 8.345, 17.621], [1.645, 6.398, 18.078], [5.834, 6.375, 21.731], [6.948, 4.625, 21.441], [8.419, 8.124, 22.833], [8.079, 1.21, 17.501], [6.851, 2.872, 18.049], [4.424, 1.125, 21.253], [10.837, 9.86, 19.605], [7.272, 6.375, 23.257], [4.465, 9.877, 23.211], [9.499, 8.184, 19.116], [4.423, 8.129, 21.254], [4.172, 8.129, 19.152], [8.421, 1.125, 22.831], [1.7, 1.124, 21.449], [0.587, 9.872, 21.734], [10.826, 6.372, 19.65], [9.542, 4.545, 19.067], [5.561, 3.028, 19.628], [5.834, 2.874, 21.732], [6.51, 5.742, 13.172], [0.328, 2.544, 16.084], [8.395, 6.326, 19.129], [1.698, 4.625, 21.454], [2.025, 6.372, 23.272], [4.468, 6.375, 23.208], [8.308, 2.859, 19.43], [7.273, 9.875, 23.259], [8.233, 4.361, 17.398], [2.92, 7.932, 17.498], [9.67, 4.63, 21.248], [4.421, 4.629, 21.251], [9.713, 6.374, 23.212], [10.858, 2.734, 19.338], [1.7, 8.119, 21.452], [6.848, 9.961, 18.102], [5.834, 9.876, 21.735], [6.914, 6.623, 17.804], [0.486, 4.749, 17.655], [6.95, 8.126, 21.442], [4.696, 4.232, 15.99], [3.572, 1.199, 15.462], [5.247, 0.487, 15.375], [5.52, 9.857, 19.64], [4.67, 8.248, 15.303], [2.703, 0.972, 17.217], [3.032, 6.38, 19.554], [7.885, 6.666, 13.911], [2.446, 0.902, 14.03], [6.576, 1.559, 14.682], [5.585, 1.187, 17.876], [9.495, 1.288, 16.106], [7.877, 4.613, 15.578], [6.474, 3.252, 15.687], [0.217, 2.525, 13.382], [5.583, 4.667, 17.603], [3.37, 2.991, 15.862], [4.403, 5.501, 14.786]]}, "run_times": ["melt and quench of 2 cells with the learned potential PET-MAD, 64 runs (162 atoms): 3,101 to 7,456 s each on 4 vCPUs (AMD EPYC, Intel Xeon).", "r²SCAN relaxation, 126 runs (162 atoms): 112 to 1,014 s each on 16 vCPUs (AMD EPYC, Intel Xeon).", "HSE06 single point, 4 runs (162 atoms): 435 to 557 s each on 16 vCPUs (AMD EPYC)."]}